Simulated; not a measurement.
{"formula": "Ti2NiPt", "space_group": "Pmmn", "property": "optical response and colour of a metal", "method": {"name": "r²SCAN", "program": "dft", "known_error": "In our tests on 21 metals, its reflectance near 633 nm missed the measured one by 4 percentage points in the median, but by 19 to 28 in copper, TiN and AuAl₂, and in an earlier test by 38 in VN."}, "notes": ["The spectrum is that of independent particles, without local fields or spin–orbit coupling. The free electrons' damping isn't calculated, but taken as 0.1 eV. The transitions between bands are smeared by 0.1 eV, and their lifetimes, which would smooth peaks and dips, are left out.", "A reflectance is a flat surface's at normal incidence, and the colour is that of its mirror reflection in daylight. They and ε are means over polarisations. The film is free-standing and has that mean ε, and the sunlight is AM1.5G. The sphere is far smaller than the wavelength, and a value for a range is a mean over photon energy. The dip is the lowest clear local minimum from 390 to 750 nm, and its place is only rough.", "The lowest plasmon is taken as the first energy at which ε₁ rises through zero with an ε₂ under 2, or under 5 if that zero is sharp. The strongest peak of energy loss can lie far higher. Over 8 eV ε₁ often grazes zero, so the plasmon can be many eV wide, and another zero could have counted. Its energy hasn't been tested against measurement."], "structure": {"origin_choice": 2, "cell": {"a": 2.998, "b": 4.134, "c": 9.63}, "sites": [["Ti", "2a", 0.25, 0.25, 0.0986], ["Ti", "2b", 0.25, 0.75, 0.3893], ["Ni", "2a", 0.25, 0.25, 0.8443], ["Pt", "2b", 0.25, 0.75, 0.6676]], "relaxed_in": "r²SCAN", "starting_structure": "a calculated one from the Alexandria database"}, "values": {"unscreened_plasma_energy_of_free_electrons_eV": 2.85, "least_unscreened_plasma_energy_over_polarisations_eV": 1.9, "polarisation_of_plasmon_and_onset": "along a", "lowest_plasmon_eV": 12.52, "interband_onset_eV": null, "reflectance_percent": {"450 nm": 53, "550 nm": 51, "633 nm": 55, "650 nm": 55}, "permittivity_at_633_nm": {"ε1": 3.3, "ε2": 23}, "dip_in_reflectance": {"wavelength_nm": 530, "reflectance_percent": 51}, "interband_ε2": {"0.5 eV": 65, "0.75 eV": 54, "1 eV": 51, "1.25 eV": 37, "1.5 eV": 29, "2 eV": 22, "3 eV": 22, "5 eV": 9.5}, "colour_CIELAB": {"L*": 77, "a*": 3, "b*": 0, "C*": 3}, "sunlight_absorbed_by_an_opaque_piece_percent": 42, "daylight_through_a_10_nm_film_percent": 21, "width_of_hyperbolic_range_eV": 0.0, "absorption_of_a_small_sphere_in_water_um2_per_um3": {"400 to 700 nm": 11, "700 to 1350 nm": 4.0}, "mean_interband_ε2_from_800_to_2500_nm": 46}, "ground_state": {"method": "r²SCAN", "program": "dft", "energy_above_hull_meV_per_atom": 45, "magnetic_order": "none"}, "notes_on_the_results": {"notes": ["The free electrons' plasma energy is 2.85 eV (3.6 along a, 2.8 along b and 1.9 along c). The plasmon is given for light polarised along a, where the crystal conducts best. That polarisation's ε₁ first rises through zero at 0.47 eV, but with an ε₂ of 99 that is too damped to count as a plasmon. The lowest zero that is sharp, or has little loss, is the plasmon at 12.52 eV.", "For light polarised along a, the ε₂ of the transitions between bands is already over 1 at 0.3 eV, the lowest energy that is looked at, so no onset is given. A clear window, in which it stays under 1 just above the plasmon, is looked for only where the plasmon lies under 5 eV.", "At 633 nm, by axis, ε is −4.7 + 18i along a, 5.9 + 25i along b and 8.8 + 25i along c. Depending on the polarisation, it reflects 58% along a, 54% along b and 53% along c, a contrast of 4 points by the unrounded values.", "The absorption of a small sphere of it in water has no strong, clear peak between 0.5 and 5 eV, but rises to 56 μm² per μm³ by 5 eV. The sphere's plasmon needs ε₁ near −3.5 and a small ε₂.", "From 1.04 eV to 2.22 eV, ε₁ is negative for one polarisation and positive for another, and that is the widest of several such stretches. But to count as hyperbolic it has to be larger in size than ε₂ in both, and no such range is 0.05 eV wide. Within that stretch it comes nearest at 1.63 eV, where ε is −13 + 29i along a, 2.9 + 27i along b and 12 + 25i along c.", "The remaining notes are on the crystal's structure and ground state.", "The crystal's relaxation began in space group P2_1/m with 8 atoms in the primitive cell, and ended within 0.03 Å of the higher symmetry of space group Pmmn."]}, "run_times": {"this_property": ["r²SCAN single point with independent-particle optics (8 atoms, 528 k-points, 264-point k-mesh for the optics, 139 bands, k·p interpolation between the k-points): 1.8 min on 4 vCPUs (AMD EPYC)."]}}